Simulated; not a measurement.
{"formula": "La6CoRu2", "space_group": "P2_1/c", "property": "electric field gradients and quadrupole couplings", "method": {"name": "r²SCAN", "program": "dft", "known_error": "In our tests on 74 crystals, 83 quadrupole couplings of various elements lay typically 10% from the measured ones, and within 25% four times in five, though small ones can be far off."}, "notes": ["The gradients are for atoms at rest. Vzz is the tensor's principal value of largest size. A coupling is the size of eQVzz/h, for the isotope's tabulated quadrupole moment Q (Stone, IAEA, INDC(NDS)-0833, 2021). A site's number counts its element's sites in the structure's order.", "At La1, La2, La3 and Ru, a coarser mesh of k-points may change the gradient by up to a quarter, or by 0.04 × 10²¹ V/m² where it is small.", "The remaining notes are on the crystal's structure and ground state.", "r²SCAN puts the magnetic metals Cr, Fe and Co too low in energy beside many of their compounds, so one that has been made can seem unstable, most of all where that element is among its competing phases."], "caution": "Some of these results are doubtful; see the notes after them.", "structure": {"cell": {"a": 6.843, "b": 7.462, "c": 12.371, "beta": 123.16}, "sites": [["La", "4e", 0.0761, 0.0711, 0.2525], ["La", "4e", 0.2434, 0.679, 0.0743], ["La", "4e", 0.3892, 0.1632, 0.0749], ["Co", "2a", 0, 0, 0], ["Ru", "4e", 0.2371, 0.0853, 0.7258]], "relaxed_in": "r²SCAN", "starting_structure": "a calculated one from the Alexandria database"}, "values": {"sites": {"La1": {"Vzz_1e21_V_per_m2": 12.1, "asymmetry": 0.26, "isotope": "139La", "quadrupole_coupling_size_MHz": 60.5, "highest_NQR_line_MHz": 12.9}, "La2": {"Vzz_1e21_V_per_m2": 9.76, "asymmetry": 0.98, "isotope": "139La", "quadrupole_coupling_size_MHz": 48.6, "highest_NQR_line_MHz": 9.35}, "La3": {"Vzz_1e21_V_per_m2": -4.65, "asymmetry": 0.81, "isotope": "139La", "quadrupole_coupling_size_MHz": 23.2, "highest_NQR_line_MHz": 4.61}, "Co": {"Vzz_1e21_V_per_m2": -6.41, "asymmetry": 0.87, "Vzz_axis": "at 89° to its shortest bond (to La)", "isotope": "59Co", "quadrupole_coupling_size_MHz": 65.1, "highest_NQR_line_MHz": 12.8}, "Ru": {"Vzz_1e21_V_per_m2": -9.08, "asymmetry": 0.07, "isotope": "101Ru", "quadrupole_coupling_size_MHz": 101, "highest_NQR_line_MHz": 30.3}}}, "ground_state": {"method": "r²SCAN", "program": "dft", "energy_above_hull_meV_per_atom": 78, "magnetic_order": "none"}, "notes_on_the_results": {"notes": ["By Löwdin's projections, Co's d orbitals hold 8.00 electrons, and dxy + dx²−y² − (dxz + dyz)/2 − dz² is −0.03, with z along the axis of Vzz. These counts move charge from anions to cations, so they compare only between sites with like neighbours, and to about 0.03 electron. A positive imbalance makes Vzz more positive, but uneven p orbitals, which aren't counted, often outweigh it.", "Where the asymmetry is near 1, Vzz's sign and axis say little.", "The remaining notes are on the crystal's structure and ground state.", "The crystal's relaxation moved far from the starting structure."]}, "run_times": {"this_property": ["r²SCAN single point with electric field gradients, 2 runs (18 atoms): 45 s (180 k-points) and 81 s (360 k-points) on 16 vCPUs (Intel Xeon).", "r²SCAN single point (18 atoms, 180 k-points): 41 s on 16 vCPUs (Intel Xeon).", "Together these used 45 vCPU-minutes."]}}